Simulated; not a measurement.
{"series": "Core levels of the products of the adsorption of TiBr4 on bare silicides and aluminides", "what_changes": "the compound", "about": "These values are gathered from the members' own records, and the series may have further members that aren't given here. A pair of members is compared in the methods that have both. The methods disagree on it if two put it in opposite orders, each by more than any stated margin, and it's otherwise too close to tell if one is within that margin. Signs are counted likewise. A percentage is null where the mean size is within the margin. Agreement between methods doesn't show that they're right.", "quantities": [{"quantity": "Ti 2p3/2 binding energy from the Fermi level, in eV", "methods_and_checks": ["Plane-wave PAW DFT in VASP 6.6.1, as the difference of total energies with and without a core hole, corrected on a surface for the hole's periodic images. Each functional takes the same structure, which r²SCAN+rVV10 in our DFT code relaxed, mostly from a learned potential's proposal. Each element's binding energies are tied to one measured line, so the functionals' agreement on their size shows little, and it's their changes between members that test them. The runs have a frozen core, and on our test molecules r²SCAN's 2p shifts of Al, Si, P and S were on average 6 to 7% larger than all-electron PySCF's, by up to 0.6 eV, and some metals' were off by as large a share or more. A small shift whose initial- and final-state parts nearly cancel can be off by a larger one. A member with unlike atoms of an element gives the sort that its note names. Unless the quantity names an element, that atom can be of another element from one member to the next, as the one that binds comes first. Outside metals each face has its own zero, its vacuum level, so a change of binding energy between faces includes that of their potentials, and spectra wouldn't show it as it stands. Members can differ in their site and coverage, and their own records have the known errors."], "members": [{"member": "bare CoSi₂(111), ending in a Si–Co–Si trilayer", "note": "2p3/2 of Ti in Br3Ti, bonded to 3 Br, and to 4 Si and 3 Co of the surface; its own record has a doubt; its sort is unchecked against measurements. The runs have no spin, and for such a Ti cases with and without spin compare poorly.", "RPBE": 454.65, "PBEsol": 454.64}, {"member": "bare NiSi(010), in the setting Pnma, whose b is the shortest axis", "note": "2p3/2 of Ti in Br3Ti, bonded to 3 Br, and to 3 Ni and Si of the surface; its own record has a doubt; its sort is unchecked against measurements. The runs have no spin, and for such a Ti cases with and without spin compare poorly.", "RPBE": 454.77, "PBEsol": 454.76}, {"member": "bare RuAl(110)", "note": "2p3/2 of Ti in Br3Ti, bonded to 3 Br, and to Ru and 2 Al of the surface; its own record has a doubt; its sort is unchecked against measurements. The runs have no spin, and for such a Ti cases with and without spin compare poorly.", "RPBE": 454.51, "PBEsol": 454.48}]}, {"quantity": "shift from free TiBr4's Ti bonded to 4 Br, in eV", "methods_and_checks": ["Plane-wave PAW DFT in VASP 6.6.1, as the difference of total energies with and without a core hole, corrected on a surface for the hole's periodic images. Each functional takes the same structure, which r²SCAN+rVV10 in our DFT code relaxed, mostly from a learned potential's proposal. Each element's binding energies are tied to one measured line, so the functionals' agreement on their size shows little, and it's their changes between members that test them. The runs have a frozen core, and on our test molecules r²SCAN's 2p shifts of Al, Si, P and S were on average 6 to 7% larger than all-electron PySCF's, by up to 0.6 eV, and some metals' were off by as large a share or more. A small shift whose initial- and final-state parts nearly cancel can be off by a larger one. A member with unlike atoms of an element gives the sort that its note names. Unless the quantity names an element, that atom can be of another element from one member to the next, as the one that binds comes first. Outside metals each face has its own zero, its vacuum level, so a change of binding energy between faces includes that of their potentials, and spectra wouldn't show it as it stands. Members can differ in their site and coverage, and their own records have the known errors."], "members": [{"member": "bare CoSi₂(111), ending in a Si–Co–Si trilayer", "note": "2p3/2 of Ti in Br3Ti, bonded to 3 Br, and to 4 Si and 3 Co of the surface; counted from free TiBr4's Ti bonded to 4 Br; its own record has a doubt; its sort is unchecked against measurements. The runs have no spin, and for such a Ti cases with and without spin compare poorly.", "RPBE": -4.03, "PBEsol": -3.92}, {"member": "bare NiSi(010), in the setting Pnma, whose b is the shortest axis", "note": "2p3/2 of Ti in Br3Ti, bonded to 3 Br, and to 3 Ni and Si of the surface; counted from free TiBr4's Ti bonded to 4 Br; its own record has a doubt; its sort is unchecked against measurements. The runs have no spin, and for such a Ti cases with and without spin compare poorly.", "RPBE": -4.43, "PBEsol": -4.27}, {"member": "bare RuAl(110)", "note": "2p3/2 of Ti in Br3Ti, bonded to 3 Br, and to Ru and 2 Al of the surface; counted from free TiBr4's Ti bonded to 4 Br; its own record has a doubt; its sort is unchecked against measurements. The runs have no spin, and for such a Ti cases with and without spin compare poorly.", "RPBE": -4.65, "PBEsol": -4.48}]}, {"quantity": "Br 3d5/2 binding energy from the Fermi level, in eV", "methods_and_checks": ["Plane-wave PAW DFT in VASP 6.6.1, as the difference of total energies with and without a core hole, corrected on a surface for the hole's periodic images. Each functional takes the same structure, which r²SCAN+rVV10 in our DFT code relaxed, mostly from a learned potential's proposal. Each element's binding energies are tied to one measured line, so the functionals' agreement on their size shows little, and it's their changes between members that test them. The runs have a frozen core, and on our test molecules r²SCAN's 2p shifts of Al, Si, P and S were on average 6 to 7% larger than all-electron PySCF's, by up to 0.6 eV, and some metals' were off by as large a share or more. A small shift whose initial- and final-state parts nearly cancel can be off by a larger one. A member with unlike atoms of an element gives the sort that its note names. Unless the quantity names an element, that atom can be of another element from one member to the next, as the one that binds comes first. Outside metals each face has its own zero, its vacuum level, so a change of binding energy between faces includes that of their potentials, and spectra wouldn't show it as it stands. Members can differ in their site and coverage, and their own records have the known errors."], "members": [{"member": "bare CoSi₂(111), ending in a Si–Co–Si trilayer", "note": "3d5/2 of Br, bonded to Si and Co of the surface; its sort is unchecked against measurements", "r²SCAN": 69.14, "RPBE": 69.2, "PBEsol": 69.21}, {"member": "bare NiSi(010), in the setting Pnma, whose b is the shortest axis", "note": "3d5/2 of Br, bonded to Si of the surface; its sort is unchecked against measurements", "r²SCAN": 68.85, "RPBE": 68.89, "PBEsol": 68.87}, {"member": "bare RuAl(110)", "note": "3d5/2 of Br, bonded to 2 Ru of the surface; its sort is unchecked against measurements", "r²SCAN": 68.91, "RPBE": 69.01, "PBEsol": 69.03}], "agreement": {"margin": 0.1, "all methods": {"on_each_member's_sign": {"agree": 3, "disagree": 0}, "on_each_pair's_order": {"agree": 2, "disagree": 0, "too_close_to_tell": 1}}, "RPBE against r²SCAN": {"on_each_member's_sign": {"agree": 3, "disagree": 0}, "on_each_pair's_order": {"agree": 2, "disagree": 0, "too_close_to_tell": 1}, "mean_difference": 0.0667, "mean_absolute_difference_as_percent_of_the_mean_size": 0.1, "mean_absolute_difference_in_changes_between_members_as_percent_of_their_mean_size": 20.7}, "PBEsol against r²SCAN": {"on_each_member's_sign": {"agree": 3, "disagree": 0}, "on_each_pair's_order": {"agree": 2, "disagree": 0, "too_close_to_tell": 1}, "mean_difference": 0.07, "mean_absolute_difference_as_percent_of_the_mean_size": 0.1, "mean_absolute_difference_in_changes_between_members_as_percent_of_their_mean_size": 34.5}}}, {"quantity": "shift from free TiBr4's Br bonded to Ti, in eV", "methods_and_checks": ["Plane-wave PAW DFT in VASP 6.6.1, as the difference of total energies with and without a core hole, corrected on a surface for the hole's periodic images. Each functional takes the same structure, which r²SCAN+rVV10 in our DFT code relaxed, mostly from a learned potential's proposal. Each element's binding energies are tied to one measured line, so the functionals' agreement on their size shows little, and it's their changes between members that test them. The runs have a frozen core, and on our test molecules r²SCAN's 2p shifts of Al, Si, P and S were on average 6 to 7% larger than all-electron PySCF's, by up to 0.6 eV, and some metals' were off by as large a share or more. A small shift whose initial- and final-state parts nearly cancel can be off by a larger one. A member with unlike atoms of an element gives the sort that its note names. Unless the quantity names an element, that atom can be of another element from one member to the next, as the one that binds comes first. Outside metals each face has its own zero, its vacuum level, so a change of binding energy between faces includes that of their potentials, and spectra wouldn't show it as it stands. Members can differ in their site and coverage, and their own records have the known errors."], "members": [{"member": "bare CoSi₂(111), ending in a Si–Co–Si trilayer", "note": "3d5/2 of Br, bonded to Si and Co of the surface; counted from free TiBr4's Br bonded to Ti; its sort is unchecked against measurements", "r²SCAN": -1.61, "RPBE": -1.69, "PBEsol": -1.64}, {"member": "bare NiSi(010), in the setting Pnma, whose b is the shortest axis", "note": "3d5/2 of Br, bonded to Si of the surface; counted from free TiBr4's Br bonded to Ti; its sort is unchecked against measurements", "r²SCAN": -2.47, "RPBE": -2.52, "PBEsol": -2.44}, {"member": "bare RuAl(110)", "note": "3d5/2 of Br, bonded to 2 Ru of the surface; counted from free TiBr4's Br bonded to Ti; its sort is unchecked against measurements", "r²SCAN": -2.39, "RPBE": -2.36, "PBEsol": -2.22}], "agreement": {"margin": 0.1, "all methods": {"on_each_member's_sign": {"agree": 3, "disagree": 0}, "on_each_pair's_order": {"agree": 2, "disagree": 0, "too_close_to_tell": 1}}, "RPBE against r²SCAN": {"on_each_member's_sign": {"agree": 3, "disagree": 0}, "on_each_pair's_order": {"agree": 2, "disagree": 0, "too_close_to_tell": 1}, "mean_difference": -0.0333, "mean_absolute_difference_as_percent_of_the_mean_size": 2.5, "mean_absolute_difference_in_changes_between_members_as_percent_of_their_mean_size": 12.8}, "PBEsol against r²SCAN": {"on_each_member's_sign": {"agree": 3, "disagree": 0}, "on_each_pair's_order": {"agree": 2, "disagree": 0, "too_close_to_tell": 1}, "mean_difference": 0.0567, "mean_absolute_difference_as_percent_of_the_mean_size": 3.6, "mean_absolute_difference_in_changes_between_members_as_percent_of_their_mean_size": 23.3}}}, {"quantity": "shift from the substrate's own line, of a surface atom that the species has changed, in eV", "methods_and_checks": ["Plane-wave PAW DFT in VASP 6.6.1, as the difference of total energies with and without a core hole, corrected on a surface for the hole's periodic images. Each functional takes the same structure, which r²SCAN+rVV10 in our DFT code relaxed, mostly from a learned potential's proposal. Each element's binding energies are tied to one measured line, so the functionals' agreement on their size shows little, and it's their changes between members that test them. The runs have a frozen core, and on our test molecules r²SCAN's 2p shifts of Al, Si, P and S were on average 6 to 7% larger than all-electron PySCF's, by up to 0.6 eV, and some metals' were off by as large a share or more. A small shift whose initial- and final-state parts nearly cancel can be off by a larger one. A member with unlike atoms of an element gives the sort that its note names. Unless the quantity names an element, that atom can be of another element from one member to the next, as the one that binds comes first. Outside metals each face has its own zero, its vacuum level, so a change of binding energy between faces includes that of their potentials, and spectra wouldn't show it as it stands. Members can differ in their site and coverage, and their own records have the known errors."], "members": [{"member": "bare CoSi₂(111), ending in a Si–Co–Si trilayer", "note": "2p3/2 of surface Co bonded to 7 Si, and to Br and Ti of the species; its sort is unchecked against measurements", "r²SCAN": -0.09, "RPBE": -0.12, "PBEsol": -0.1}, {"member": "bare NiSi(010), in the setting Pnma, whose b is the shortest axis", "note": "2p3/2 of surface Ni bonded to 5 Si, and to Ti of the species; its sort is unchecked against measurements", "r²SCAN": -0.28, "RPBE": -0.29, "PBEsol": -0.28}, {"member": "bare RuAl(110)", "note": "3d5/2 of surface Ru bonded to 6 Al and 4 Ru, and to Ti of the species; its sort is unchecked against measurements", "r²SCAN": 0.5, "RPBE": 0.48, "PBEsol": 0.46}], "agreement": {"margin": 0.1, "all methods": {"on_each_member's_sign": {"agree": 2, "disagree": 0, "too_close_to_tell": 1}, "on_each_pair's_order": {"agree": 3, "disagree": 0}}, "RPBE against r²SCAN": {"on_each_member's_sign": {"agree": 2, "disagree": 0, "too_close_to_tell": 1}, "on_each_pair's_order": {"agree": 3, "disagree": 0}, "mean_difference": -0.02, "mean_absolute_difference_as_percent_of_the_mean_size": 6.9, "mean_absolute_difference_in_changes_between_members_as_percent_of_their_mean_size": 2.6}, "PBEsol against r²SCAN": {"on_each_member's_sign": {"agree": 2, "disagree": 0, "too_close_to_tell": 1}, "on_each_pair's_order": {"agree": 3, "disagree": 0}, "mean_difference": -0.0167, "mean_absolute_difference_as_percent_of_the_mean_size": 5.7, "mean_absolute_difference_in_changes_between_members_as_percent_of_their_mean_size": 5.1}}}]}